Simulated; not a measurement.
{"film": "amorphous In–Ga–Zn oxide (In:Ga:Zn = 2:1:2)", "defect": "one added H", "method": "Plane-wave PAW DFT in VASP 6.6.1, with the potentials In_d, Ga_d_GW, Zn, O and H, at 450 eV, in a periodic amorphous cell of about 72 metal atoms, made self-consistent at the one k-point (¼, ¼, ¼). Each run begins with a rough one in PBEsol, which in a charged cell gives a BRMIX warning, as it starts from neutral atoms. Every run is a single point at a structure that r²SCAN relaxed in our DFT code, in a cell that a learned potential had quenched. A defect's structure is a minimum from a search about one site. It needn't be the lowest there, nor its charge the stable one. The cell has one defect for about 100 O, and a uniform background cancels any charge. Its O are matched to the perfect film's by the least movement, which also names any vacant site, and a distance from the defect is from the nearest of that site and its H. r²SCAN and LAK are meta-GGAs, and HSE06 is a screened hybrid. A quadrupole coupling, as NMR sees it, is C_Q = eQV_zz/h, where V_zz is the largest principal value in size of the electric field gradient at the nucleus, with the atoms at rest and no spin. η is that tensor's asymmetry, from 0 to 1, and near 1 the sign of C_Q means little. Q is 2.85783 for ²H, −25.58 for ¹⁷O, 772 for ¹¹⁵In, 107 for ⁷¹Ga and 122 for ⁶⁷Zn, in mb (Pyykkö, Mol. Phys. 116, 1328, 2018), the last good to 8%. The cores are frozen, so their polarisation is left out. The atoms described are any H, any hydroxyl's O, the nearest metal to any H on metal and, where electrons are trapped, the nearby metal or pair of metals whose spheres gain most s electrons in r²SCAN. Beside an H, those must also match the metals that hold the electrons in our DFT code. If that leaves no O or no metal, the most changed one is added, which is that within 4 Å whose 1s level the defect moves most, up or down. In, Ga and Zn count as bonded to O within 2.65, 2.35 and 2.5 Å, and to H within 2.45, 2.2 and 2.25, and H to O within 1.3.", "film's_making": "The film is modelled by 7 cubic, periodic and stoichiometric cells of 161 atoms, with no surface and no hydrogen of their own. A learned potential cooled each from a melt, at 10 K/ps from 1,900 to 700 K, at no pressure. 1 more of this film's cells was dropped for beginning to crystallise. r²SCAN relaxed the cells to zero pressure, though a cube keeps a shear stress of about 1 GPa, and aged them: it put a vacancy (neutral, and +2) or a proton at each O, or a hydride beside each metal atom, relaxed, undid that and relaxed again, and kept any form that was over 0.04 eV lower with no O–O or metal–metal bond. A wider search can still find lower ones. A sputtered or ALD film isn't made so, and its structure may differ.", "known_errors": "Against PySCF's r²SCAN with all electrons in 11 small molecules, the gradients at In, Ga and Zn were on average 10 to 12% too small with the usual potentials, and 2 to 4% with semicore ones, which free the next s and p shells. With either they were about 4% too small at O, and 3% too large at H. In four cells of amorphous InGaZnO₄, semicore potentials raised In's by 10%, Ga's by 9% and Zn's by 4%. No value here is corrected for that. In five defects' cells with the usual potentials, a cutoff of 600 eV or four k-points moved an element's in r²SCAN by under 1% on average. No larger cell was tried, and no second code has repeated a film.", "lab_check": "Against seven measured couplings of Zn, Ga and O in crystalline oxides and hydroxides, r²SCAN's median miss was 20%, which misses our bar of 15%, LAK's 20% and HSE06's 18%. r²SCAN's were 20 to 26% too small at three Ga, 43% at the one Zn, and up to 17% too large at three O. With semicore potentials, which we tried afterwards, its median miss was 18%. We found none at In or H, or in a film.", "series": "Quadrupole couplings: added H atoms in amorphous In–Ga–Zn oxide (In:Ga:Zn = 2:1:2)", "cell": {"name": "cell 2, site 93", "atoms_with_no_defect": "In28 Ga14 Zn28 O91", "side_Å": 12.71, "film's_density_g/cm³": 6.03}, "charge": "−1", "hydrogen_is": "a hydroxyl", "atoms_within_4_Å_of_the_defect_or_described_below,_by_their_numbers_in_this_cell,_xyz_in_Å": "H 161: 0.00 0.00 0.00; O 123: -0.94 -0.26 0.14; O 158: 1.55 0.66 0.32; Ga 28: -1.81 1.00 -1.08; In 19: 0.14 -1.05 2.17; In 8: 1.97 -1.73 0.12; O 114: -0.46 1.33 -2.27; Zn 44: 0.72 2.59 0.14; O 75: 0.18 -2.20 -1.71; In 14: -1.78 -2.13 -0.80; O 93: -1.20 2.64 0.10; Ga 33: 2.40 1.06 1.96; O 99: -1.18 0.54 3.02; O 74: -2.25 -0.60 -2.33; In 18: -0.34 -0.61 -3.25; In 11: 2.58 0.89 -1.95; O 129: -3.32 1.00 -0.06; In 24: -2.40 1.95 1.75; O 119: 1.37 2.64 2.15; O 103: 1.83 2.78 -1.59; O 88: 3.48 -0.85 -1.19; O 107: -1.55 -2.17 2.71; O 152: 1.52 0.37 3.51", "about_this_form": ["Its H is bonded as at charge +1, and metals nearby trap the two further electrons. Except in Ga-rich films with no In, such forms nearly always lie over their site's form at +1 in HSE06, even with the Fermi level at the conduction edge."], "nuclei": [{"nucleus": "²H of atom 161", "is": "a hydroxyl's H", "neighbours_(and_how_many_O_each_metal_has)": "nearest O at 0.991 and 1.72 Å; its O has Ga at 1.96 Å (5 O), In at 2.25 Å (6 O), In at 2.43 Å (5 O)", "C_Q_MHz": {"r²SCAN": 0.211, "LAK": 0.209, "HSE06": 0.212}, "η": {"r²SCAN": 0.11, "LAK": 0.12, "HSE06": 0.11}}, {"nucleus": "¹⁷O of atom 123", "is": "a hydroxyl's O", "neighbours_(and_how_many_O_each_metal_has)": "Ga at 1.96 Å (5 O), In at 2.25 Å (6 O), In at 2.43 Å (5 O); H at 0.991 Å", "from_the_defect_Å": 0.99, "in_the_perfect_film": "Ga at 1.88 Å (5 O), In at 2.08 Å (5 O), In at 2.12 Å (6 O)", "moved_from_there_Å": 0.22, "in_the_perfect_film_in_r²SCAN": {"C_Q_MHz": 5.21, "η": 0.52}, "C_Q_MHz": {"r²SCAN": -4.84, "LAK": -5.18, "HSE06": -4.82}, "η": {"r²SCAN": 0.73, "LAK": 0.62, "HSE06": 0.74}}, {"nucleus": "¹¹⁵In of atom 8", "is": "a metal with a share of the trapped electrons", "neighbours": "O at 2.15, 2.19, 2.32, 2.44 and 2.61 Å; nearest metal In at 2.83 Å", "from_the_defect_Å": 2.63, "in_the_perfect_film": "O at 2.07, 2.09, 2.12, 2.21 and 2.26 Å; nearest metal Zn at 2.94 Å", "moved_from_there_Å": 0.37, "s_electrons_gained_in_r²SCAN": 0.14, "in_the_perfect_film_in_r²SCAN": {"C_Q_MHz": -224, "η": 0.23}, "C_Q_MHz": {"r²SCAN": -381, "LAK": -394, "HSE06": -405}, "η": {"r²SCAN": 0.56, "LAK": 0.53, "HSE06": 0.55}}, {"nucleus": "¹¹⁵In of atom 19", "is": "a metal with a share of the trapped electrons", "neighbours": "O at 2.10, 2.24, 2.32, 2.39 and 2.43 Å; nearest metal In at 2.83 Å", "from_the_defect_Å": 2.41, "in_the_perfect_film": "O at 2.08, 2.08, 2.08, 2.10 and 2.28 Å; nearest metal Ga at 3.20 Å", "moved_from_there_Å": 0.36, "s_electrons_gained_in_r²SCAN": 0.1, "in_the_perfect_film_in_r²SCAN": {"C_Q_MHz": -233, "η": 0.85}, "C_Q_MHz": {"r²SCAN": -292, "LAK": -306, "HSE06": -313}, "η": {"r²SCAN": 0.29, "LAK": 0.29, "HSE06": 0.27}}], "other_atoms_within_4_Å": {"columns": "the atom (and its neighbours), its distance from the defect in Å, C_Q in MHz in the perfect film in r²SCAN, the same here in r²SCAN, LAK and HSE06, and η here in r²SCAN", "rows": ["O 158 (In2GaZn, was In2Ga) 1.72 5.99 -3.84 -3.82 -4.01 0.83", "Ga 28 (5 O) 2.33 -31.1 -38.5 -38.9 -40.2 0.26", "O 114 (InGaZn) 2.67 5.01 4.70 4.43 4.88 0.19", "Zn 44 (5 O, was 4 O) 2.70 30.8 16.5 17.0 16.8 0.97", "O 75 (In3Ga) 2.80 2.74 -2.63 -2.55 -2.76 0.59", "In 14 (6 O) 2.88 254 154 152 161 0.30", "O 93 (In2GaZn) 2.91 1.71 1.19 1.12 1.30 0.80", "Ga 33 (4 O) 3.27 -23.4 -24.7 -24.9 -26.0 0.91", "O 99 (In4) 3.29 -0.91 -1.42 -1.31 -1.51 0.23", "O 74 (In2GaZn) 3.30 1.80 -2.04 -1.97 -2.02 0.55", "In 18 (6 O) 3.33 267 -151 -150 -158 0.97", "In 11 (6 O, was 5 O) 3.35 -243 -280 -278 -295 0.79", "O 129 (In2GaZn) 3.47 2.77 -2.98 -2.88 -3.01 0.84", "In 24 (6 O) 3.56 129 138 136 146 0.17", "O 119 (In2GaZn) 3.67 -1.97 -1.87 -1.86 -1.90 0.61", "O 103 (InGaZn2, was InGaZn) 3.69 2.93 2.44 2.28 2.56 0.34", "O 88 (In3Zn) 3.78 3.68 2.59 2.35 2.83 0.31", "O 107 (In3Zn) 3.80 2.59 2.39 2.31 2.50 0.58", "O 152 (In2Ga2, was InGa2Zn) 3.84 2.41 -3.14 -3.02 -3.22 0.72"]}, "run_times": ["r²SCAN ground state, with core levels and field gradients, in VASP, 2 runs (161 to 162 atoms): 639 to 952 s each on 16 vCPUs (AMD EPYC).", "LAK ground state, with core levels and field gradients, in VASP (162 atoms): 635 s on 16 vCPUs (Intel Xeon).", "HSE06 ground state, with core levels and field gradients, in VASP (162 atoms): 2,700 s on 16 vCPUs (Intel Xeon)."]}